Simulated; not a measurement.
{"series": "Knocking atoms off Si(110), with one H on each top Si atom, then modified (added H: 6 in the cell, or 4.8 per nm²), along the normal", "what_changes": "the kicked atoms", "about": "These values are gathered from the members' own records, and the series may have further members that aren't given here. A pair of members is compared in the methods that have both. The methods disagree on it if two put it in opposite orders, each by more than any stated margin, and it's otherwise too close to tell if one is within that margin. Signs are counted likewise. A percentage is null where the mean size is within the margin. Agreement between methods doesn't show that they're right.", "quantities": [{"quantity": "the least kick that takes it off, in eV", "methods_and_checks": ["Molecular dynamics in r²SCAN in VASP, on few k-points, with each threshold found to within 3%. Where surfaces are compared, each has one site, chosen for its few bonds to the host, and beside a foreign atom if any is. It needn't be the easiest site. A group's atoms all get the same velocity, and the threshold for a recoil of just one of them could be quite different. A sample was searched again in other functionals. Three thresholds in r²SCAN were checked against electron-beam damage. A threshold's largest part is the energy to free an atom, which was checked by 24 elements' cohesive energies, without zero-point or spin–orbit terms. In r²SCAN those are a mean of 0.36 eV (6%) off, and the differences between elements 0.51 eV (25%), of which 94% have the right sign. The three thresholds meet the marks that were set beforehand, but those differences miss theirs, of 20%, so a comparison between elemental solids is rough."], "members": [{"member": "H from atom 89, with 1 bond to Si", "r²SCAN": 3.94, "PBEsol": 3.94, "RPBE": 3.83}, {"member": "SiH₃ from atom 86, with 1 bond to Si", "r²SCAN": 3.98}]}, {"quantity": "the frozen removal energy, in eV", "methods_and_checks": ["In VASP, on few k-points. The energy to take the kicked atoms far away with every atom frozen, theirs and the slab's, as single points on the r²SCAN structure. The slab and the free atoms are each neutral, and each the lowest that a few starting spins led to. The other methods start from r²SCAN's electronic states, and only rVV10 has long-range dispersion. Nothing relaxes, so it's more than a desorption energy. It can't be measured."], "members": [{"member": "H from atom 89, with 1 bond to Si", "r²SCAN": 3.81, "r²SCAN+rVV10": 3.82, "PBEsol": 3.84, "RPBE": 3.68, "HSE06": 3.8}, {"member": "SiH₃ from atom 86, with 1 bond to Si", "r²SCAN": 2.89, "r²SCAN+rVV10": 3.05, "PBEsol": 3.05, "RPBE": 2.54, "HSE06": 2.91}], "agreement": {"margin": 0.1, "all methods": {"on_each_member's_sign": {"agree": 2, "disagree": 0}, "on_each_pair's_order": {"agree": 1, "disagree": 0}}, "r²SCAN+rVV10 against r²SCAN": {"on_each_member's_sign": {"agree": 2, "disagree": 0}, "on_each_pair's_order": {"agree": 1, "disagree": 0}, "mean_difference": 0.085, "mean_absolute_difference_as_percent_of_the_mean_size": 2.5, "mean_absolute_difference_in_changes_between_members_as_percent_of_their_mean_size": 16.3}, "PBEsol against r²SCAN": {"on_each_member's_sign": {"agree": 2, "disagree": 0}, "on_each_pair's_order": {"agree": 1, "disagree": 0}, "mean_difference": 0.095, "mean_absolute_difference_as_percent_of_the_mean_size": 2.8, "mean_absolute_difference_in_changes_between_members_as_percent_of_their_mean_size": 14.1}, "RPBE against r²SCAN": {"on_each_member's_sign": {"agree": 2, "disagree": 0}, "on_each_pair's_order": {"agree": 1, "disagree": 0}, "mean_difference": -0.24, "mean_absolute_difference_as_percent_of_the_mean_size": 7.2, "mean_absolute_difference_in_changes_between_members_as_percent_of_their_mean_size": 23.9}, "HSE06 against r²SCAN": {"on_each_member's_sign": {"agree": 2, "disagree": 0}, "on_each_pair's_order": {"agree": 1, "disagree": 0}, "mean_difference": 0.005, "mean_absolute_difference_as_percent_of_the_mean_size": 0.4, "mean_absolute_difference_in_changes_between_members_as_percent_of_their_mean_size": 3.3}}}]}